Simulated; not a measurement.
{"formula": "LaRuSi2", "space_group": "P2_1/m", "property": "phonon spectrum", "method": {"name": "harmonic phonons by finite displacements in r²SCAN", "program": "The DFT code for the forces and phonopy 4.13 for the interpolation, with our own scripts for the force constants and sums", "known_error": "In our tests on crystals that r²SCAN makes metals without moments, the entropy at 298 K was typically 2% from the measured one and at worst 13% too low (13 crystals), the highest optical frequency at Γ, without any longitudinal shift, typically 4% and at worst 14% (14), and the zone's boundary wasn't tested."}, "notes": ["The force constants are from frozen waves at 10 distinct wavevectors, on a superlattice that is at least 12 Å across.", "The electrons are smeared by 0.15 eV, which weakens any anomaly that comes from the Fermi surface.", "The sums over the modes are given whether or not the crystal survives to each temperature, and leave out anharmonicity, thermal expansion and the electrons' part.", "The k-points can move a metal's low modes far: in our tests a denser mesh raised one by half in one metal, and made a large imaginary one real in another.", "An instability that the Fermi surface causes between the calculated wavevectors could be missed, as could a weak one to a uniform strain.", "The Debye temperature is that of a Debye spectrum with the same mean frequency, and can lie far from the usual one, which rests on the sound waves.", "The dispersion's lines are in the reciprocal axes of the conventional cell, and run from Γ up to the wave that doubles the primitive cell. A point with * is interpolated, which is least sure for the lowest branches, and can make a real mode imaginary.", "Wavevectors q are in the reciprocal axes of the conventional cell."], "structure": {"cell": {"a": 4.54, "b": 4.121, "c": 8.388, "beta": 102.69}, "sites": [["La", "2e", 0.0927, 0.25, 0.2017], ["Ru", "2e", 0.38, 0.25, 0.6106], ["Si", "2e", 0.4616, 0.25, 0.9077], ["Si", "2e", 0.8293, 0.25, 0.5062]], "relaxed_in": "r²SCAN", "starting_structure": "a calculated one from the Materials Project"}, "values": {"has_imaginary_modes": false, "highest_frequency_cm-1": 434, "optical_frequencies_at_gamma_cm-1": [97, 100, 108, 108, 139, 157, 171, 179, 199, 212, 219, 223, 280, 281, 284, 326, 329, 345, 364, 398, 400], "frequencies_at_zone_boundary_cm-1": {"q = (0, 0, 1/2)": [55, 58, 61, 70, 99, 110, 119, 122, 159, 160, 174, 192, 208, 220, 227, 277, 283, 285, 326, 326, 356, 364, 398, 399], "q = (0, 1/2, 0)": [87, 87, 112, 112, 117, 117, 129, 129, 157, 157, 195, 195, 209, 209, 262, 262, 288, 288, 303, 303, 351, 351, 407, 407], "q = (0, 1/2, 1/2)": [92, 92, 109, 109, 119, 119, 134, 134, 146, 146, 200, 200, 208, 208, 262, 262, 286, 286, 304, 304, 351, 351, 404, 404], "q = (1/2, 0, 1/2)": [99, 100, 105, 109, 109, 122, 129, 138, 140, 156, 207, 208, 210, 218, 231, 283, 284, 289, 314, 336, 345, 390, 398, 403], "q = (1/2, 1/2, 1/2)": [100, 100, 110, 110, 127, 127, 147, 147, 166, 166, 198, 198, 226, 226, 261, 261, 285, 285, 306, 306, 336, 336, 432, 432], "q = (1/2, 1/2, 0)": [102, 102, 112, 112, 128, 128, 146, 146, 166, 166, 199, 199, 223, 223, 258, 258, 286, 286, 306, 306, 337, 337, 432, 432], "q = (1/2, 0, 0)": [102, 103, 105, 108, 113, 120, 124, 140, 144, 155, 206, 207, 212, 220, 233, 278, 287, 288, 309, 336, 342, 390, 397, 405]}, "dispersion_cm-1": {"(ζ, 0, 0)": {"ζ = 0": [0, 0, 0, 97, 100, 108, 108, 139, 157, 171, 179, 199, 213, 219, 223, 280, 281, 284, 326, 329, 345, 364, 398, 400], "ζ = 1/8*": [29, 33, 52, 98, 107, 108, 111, 139, 156, 168, 182, 199, 212, 218, 225, 280, 282, 285, 325, 327, 344, 370, 398, 399], "ζ = 1/4*": [58, 64, 88, 101, 108, 116, 132, 139, 151, 159, 187, 203, 213, 215, 229, 279, 284, 286, 318, 330, 343, 382, 395, 402], "ζ = 3/8*": [86, 89, 103, 107, 108, 121, 133, 145, 148, 151, 195, 208, 213, 217, 233, 278, 286, 286, 311, 334, 343, 392, 393, 404], "ζ = 1/2": [102, 103, 105, 108, 113, 120, 124, 140, 144, 155, 206, 207, 212, 220, 233, 278, 287, 288, 309, 336, 342, 390, 397, 405]}, "(0, ζ, 0)": {"ζ = 0": [0, 0, 0, 97, 100, 108, 108, 139, 157, 171, 179, 199, 213, 219, 223, 280, 281, 284, 326, 329, 345, 364, 398, 400], "ζ = 1/8*": [33, 37, 50, 97, 99, 109, 113, 138, 157, 174, 177, 197, 211, 221, 222, 280, 281, 282, 324, 330, 341, 359, 397, 404], "ζ = 1/4*": [64, 69, 89, 95, 101, 114, 122, 137, 155, 171, 182, 193, 207, 217, 232, 278, 278, 286, 312, 325, 345, 354, 397, 410], "ζ = 3/8*": [84, 92, 94, 100, 116, 122, 126, 134, 155, 162, 191, 193, 206, 213, 248, 272, 281, 294, 300, 313, 350, 352, 401, 410], "ζ = 1/2": [87, 87, 112, 112, 117, 117, 129, 129, 157, 157, 195, 195, 209, 209, 262, 262, 288, 288, 303, 303, 351, 351, 407, 407]}, "(0, 0, ζ)": {"ζ = 0": [0, 0, 0, 97, 100, 108, 108, 139, 157, 171, 179, 199, 213, 219, 223, 280, 281, 284, 326, 329, 345, 364, 398, 400], "ζ = 1/8*": [16, 16, 30, 91, 99, 104, 114, 138, 158, 172, 177, 198, 212, 219, 224, 279, 282, 284, 326, 328, 347, 364, 398, 400], "ζ = 1/4*": [31, 31, 59, 83, 89, 107, 119, 134, 158, 171, 172, 195, 210, 219, 226, 278, 282, 284, 326, 327, 351, 364, 398, 399], "ζ = 3/8*": [46, 46, 72, 78, 85, 109, 122, 127, 158, 164, 173, 192, 208, 220, 227, 277, 283, 285, 326, 327, 355, 364, 398, 399], "ζ = 1/2": [55, 58, 61, 70, 99, 110, 119, 122, 159, 160, 174, 192, 208, 220, 227, 277, 283, 285, 326, 326, 356, 364, 398, 399]}}, "density_of_states": {"bin_width_cm-1": 25, "percent_of_modes": [0, 1, 2, 8, 14, 10, 8, 6, 10, 4, 3, 12, 5, 8, 3, 2, 6, 1]}, "mean_frequency_cm-1": 218, "mean_frequency_by_element_cm-1": {"La": 117, "Ru": 180, "Si": 289}, "debye_temperature_of_the_mean_frequency_K": 419, "widest_gap_cm-1": 0, "zero_point_energy_meV_per_atom": 40.6, "vibrational_free_energy_meV_per_atom": {"50 K": 40, "100 K": 38, "200 K": 23, "298 K": -1, "600 K": -117, "1000 K": -330}, "vibrational_entropy_J_per_K_mol_atoms": {"50 K": 2.1, "100 K": 8.0, "200 K": 19.5, "298 K": 28.0, "600 K": 44.5, "1000 K": 57.0}, "isochoric_heat_capacity_J_per_K_mol_atoms": {"50 K": 5.0, "100 K": 12.6, "200 K": 20.0, "298 K": 22.4, "600 K": 24.3, "1000 K": 24.7}, "isochoric_specific_heat_at_298_K_J_per_g_K": 0.303, "mean_on_site_force_constant_N_per_m": {"La": 123, "Ru": 223, "Si": 149}, "rms_displacement_along_one_axis_at_298_K_Å": {"La": 0.072, "Ru": 0.064, "Si": 0.076}, "rms_displacement_along_one_axis_at_0_K_Å": {"La": 0.034, "Ru": 0.033, "Si": 0.049}, "rms_displacement_by_axis_at_298_K_Å": {"La": {"a": 0.077, "b": 0.073, "c": 0.064}, "Ru": {"a": 0.059, "b": 0.068, "c": 0.062}, "Si": {"a": 0.077, "b": 0.074, "c": 0.074}}}, "ground_state": {"method": "r²SCAN", "program": "dft", "energy_above_hull_meV_per_atom": 0, "magnetic_order": "none"}, "notes_on_the_results": {"notes": ["The zone's boundary is listed only where a wave doubles the cell. The softest mode there has 57% of its kinetic energy on Ru, 27% on La and 16% on Si, and moves the atoms mostly along b.", "The spectrum has no gap wider than 6 cm⁻¹."]}, "run_times": {"this_property": ["r²SCAN single point, 89 runs: from 11 s (8 atoms, 672 k-points) to 3.7 min (32 atoms, 168 k-points) on 16 vCPUs, summing to 94 min.", "phonopy, phonon spectrum and thermal properties from given force constants (8 atoms): 2 s on 4 vCPUs (Intel Xeon).", "phonopy, phonon density of states from given force constants (8 atoms): 2 s on 4 vCPUs (Intel Xeon).", "phonopy, phonon dispersion from given force constants (8 atoms): 1 s on 4 vCPUs (Intel Xeon).", "Together these used 25 vCPU-hours."]}}